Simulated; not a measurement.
{"series": "Ions by the loss of F from TiFₙ(NMe2), in the gas", "what_changes": "the number of F ligands, n", "about": "These values are gathered from the members' own records, and the series may have further members that aren't given here. A pair of members is compared in the methods that have both. The methods disagree on it if two put it in opposite orders, each by more than any stated margin, and it's otherwise too close to tell if one is within that margin. Signs are counted likewise. A percentage is null where the mean size is within the margin. Agreement between methods doesn't show that they're right.", "quantities": [{"quantity": "the threshold at 0 K of dissociative attachment, with the electron on what is lost, in eV", "methods_and_checks": ["A threshold is the least energy that an electron has to bring for the parts at rest, with no barrier or resonance calculated, and a negative one means that the step gives out energy. Single points in PySCF, in a triple-zeta basis with diffuse functions (quadruple zeta for CCSD(T)), on ωB97X-D3(BJ) structures, with a shared spin–orbit shift and, unless the value is vertical, zero-point energy. A member may never have been made. Each ion has the lowest form that any start reached. Other isomers weren't searched for, and may lie lower. Thresholds of attachment aren't checked against measurements."], "members": [{"member": "e⁻ + TiF(NMe2) → Ti(NMe2) + F⁻", "note": "The doublet of Ti(NMe2) lies too close to its quartet to be sure of its spin.", "ωB97M-V": 3.17, "PBE0-D3(BJ)": 3.15, "r²SCAN-D4": 3.29, "B2GP-PLYP-D3(BJ)": 3.21, "CCSD(T)": 3.33}, {"member": "e⁻ + TiF2(NMe2) → TiF(NMe2) + F⁻", "ωB97M-V": 3.2, "PBE0-D3(BJ)": 3.19, "r²SCAN-D4": 3.33, "B2GP-PLYP-D3(BJ)": 3.21, "CCSD(T)": 3.36}, {"member": "e⁻ + TiF3(NMe2) → TiF2(NMe2) + F⁻", "ωB97M-V": 2.38, "PBE0-D3(BJ)": 2.49, "r²SCAN-D4": 2.78, "B2GP-PLYP-D3(BJ)": 2.54, "CCSD(T)": 2.6}], "agreement": {"margin": 0.05, "all methods": {"on_each_member's_sign": {"agree": 3, "disagree": 0}, "on_each_pair's_order": {"agree": 2, "disagree": 0, "too_close_to_tell": 1}}, "PBE0-D3(BJ) against ωB97M-V": {"on_each_member's_sign": {"agree": 3, "disagree": 0}, "on_each_pair's_order": {"agree": 2, "disagree": 0, "too_close_to_tell": 1}, "mean_difference": 0.0267, "mean_absolute_difference_as_percent_of_the_mean_size": 1.6, "mean_absolute_difference_in_changes_between_members_as_percent_of_their_mean_size": 15.9}, "r²SCAN-D4 against ωB97M-V": {"on_each_member's_sign": {"agree": 3, "disagree": 0}, "on_each_pair's_order": {"agree": 2, "disagree": 0, "too_close_to_tell": 1}, "mean_difference": 0.217, "mean_absolute_difference_as_percent_of_the_mean_size": 7.4, "mean_absolute_difference_in_changes_between_members_as_percent_of_their_mean_size": 34.1}, "B2GP-PLYP-D3(BJ) against ωB97M-V": {"on_each_member's_sign": {"agree": 3, "disagree": 0}, "on_each_pair's_order": {"agree": 2, "disagree": 0, "too_close_to_tell": 1}, "mean_difference": 0.07, "mean_absolute_difference_as_percent_of_the_mean_size": 2.4, "mean_absolute_difference_in_changes_between_members_as_percent_of_their_mean_size": 18.3}, "CCSD(T) against ωB97M-V": {"on_each_member's_sign": {"agree": 3, "disagree": 0}, "on_each_pair's_order": {"agree": 2, "disagree": 0, "too_close_to_tell": 1}, "mean_difference": 0.18, "mean_absolute_difference_as_percent_of_the_mean_size": 6.2, "mean_absolute_difference_in_changes_between_members_as_percent_of_their_mean_size": 7.3}}}, {"quantity": "the threshold at 0 K of dissociative ionisation, in eV", "methods_and_checks": ["A threshold is the least energy that an electron has to bring for the parts at rest, with no barrier or resonance calculated, and a negative one means that the step gives out energy. Single points in PySCF, in a triple-zeta basis with diffuse functions (quadruple zeta for CCSD(T)), on ωB97X-D3(BJ) structures, with a shared spin–orbit shift and, unless the value is vertical, zero-point energy. A member may never have been made. Each ion has the lowest form that any start reached. Other isomers weren't searched for, and may lie lower. The check that follows covers only the members that are marked as within it. On 16 measured thresholds of dissociative ionisation (of halomethanes, three hydrides and three carbonyls), ωB97M-V is off by a mean of 0.25 eV (2.1%), which passes the limit of 3% that was set beforehand, as do its trends."], "members": [{"member": "e⁻ + TiF(NMe2) → Ti(NMe2)⁺ + F + 2 e⁻", "note": "In B2GP-PLYP-D3(BJ), Ti(NMe2)⁺ slid away from the electronic state that it started in.", "ωB97M-V": 12.31, "PBE0-D3(BJ)": 12.27, "r²SCAN-D4": 12.44, "B2GP-PLYP-D3(BJ)": 12.45, "CCSD(T)": 12.59}, {"member": "e⁻ + TiF2(NMe2) → TiF(NMe2)⁺ + F + 2 e⁻", "ωB97M-V": 13.03, "PBE0-D3(BJ)": 12.93, "r²SCAN-D4": 13.17, "B2GP-PLYP-D3(BJ)": 13.04, "CCSD(T)": 13.23}, {"member": "e⁻ + TiF3(NMe2) → TiF2(NMe2)⁺ + F + 2 e⁻", "ωB97M-V": 13.31, "PBE0-D3(BJ)": 13.19, "r²SCAN-D4": 13.34, "B2GP-PLYP-D3(BJ)": 13.22, "CCSD(T)": 13.35}], "agreement": {"margin": 0.05, "all methods": {"on_each_member's_sign": {"agree": 3, "disagree": 0}, "on_each_pair's_order": {"agree": 3, "disagree": 0}}, "PBE0-D3(BJ) against ωB97M-V": {"on_each_member's_sign": {"agree": 3, "disagree": 0}, "on_each_pair's_order": {"agree": 3, "disagree": 0}, "mean_difference": -0.0867, "mean_absolute_difference_as_percent_of_the_mean_size": 0.7, "mean_absolute_difference_in_changes_between_members_as_percent_of_their_mean_size": 8.0}, "r²SCAN-D4 against ωB97M-V": {"on_each_member's_sign": {"agree": 3, "disagree": 0}, "on_each_pair's_order": {"agree": 3, "disagree": 0}, "mean_difference": 0.1, "mean_absolute_difference_as_percent_of_the_mean_size": 0.8, "mean_absolute_difference_in_changes_between_members_as_percent_of_their_mean_size": 11.0}, "B2GP-PLYP-D3(BJ) against ωB97M-V": {"on_each_member's_sign": {"agree": 3, "disagree": 0}, "on_each_pair's_order": {"agree": 3, "disagree": 0}, "mean_difference": 0.02, "mean_absolute_difference_as_percent_of_the_mean_size": 0.6, "mean_absolute_difference_in_changes_between_members_as_percent_of_their_mean_size": 23.0}, "CCSD(T) against ωB97M-V": {"on_each_member's_sign": {"agree": 3, "disagree": 0}, "on_each_pair's_order": {"agree": 3, "disagree": 0}, "mean_difference": 0.173, "mean_absolute_difference_as_percent_of_the_mean_size": 1.3, "mean_absolute_difference_in_changes_between_members_as_percent_of_their_mean_size": 24.0}}}, {"quantity": "the threshold at 0 K of dissociative attachment, with the electron on what remains, in eV", "methods_and_checks": ["A threshold is the least energy that an electron has to bring for the parts at rest, with no barrier or resonance calculated, and a negative one means that the step gives out energy. Single points in PySCF, in a triple-zeta basis with diffuse functions (quadruple zeta for CCSD(T)), on ωB97X-D3(BJ) structures, with a shared spin–orbit shift and, unless the value is vertical, zero-point energy. A member may never have been made. Each ion has the lowest form that any start reached. Other isomers weren't searched for, and may lie lower. Thresholds of attachment aren't checked against measurements."], "members": [{"member": "e⁻ + TiF(NMe2) → Ti(NMe2)⁻ + F", "ωB97M-V": 5.73, "PBE0-D3(BJ)": 5.81, "r²SCAN-D4": 6.1, "B2GP-PLYP-D3(BJ)": 5.88, "CCSD(T)": 5.81}, {"member": "e⁻ + TiF2(NMe2) → TiF(NMe2)⁻ + F", "note": "In the reference determinant of CCSD(T), TiF(NMe2)⁻ is a mixture of spins (⟨S²⟩ is 0.99, against 0.75 for a pure doublet), which makes CCSD(T) and B2GP-PLYP-D3(BJ) less sure.", "ωB97M-V": 5.89, "PBE0-D3(BJ)": 5.95, "r²SCAN-D4": 6.2, "B2GP-PLYP-D3(BJ)": 6.12, "CCSD(T)": 6.0}, {"member": "e⁻ + TiF3(NMe2) → TiF2(NMe2)⁻ + F", "note": "The methods disagree on the spin of TiF2(NMe2)⁻: in CCSD(T) the singlet, at the neutral's structure, is 0.12 eV below the relaxed triplet that is given, in electronic energy. CCSD(T) is unsure, since its triples move it by 0.63 eV for this value. The singlet of TiF2(NMe2)⁻ lies too close to its triplet to be sure of its spin.", "ωB97M-V": 5.21, "PBE0-D3(BJ)": 5.19, "r²SCAN-D4": 5.71, "B2GP-PLYP-D3(BJ)": 5.46, "CCSD(T)": 5.53}], "agreement": {"margin": 0.05, "all methods": {"on_each_member's_sign": {"agree": 3, "disagree": 0}, "on_each_pair's_order": {"agree": 3, "disagree": 0}}, "PBE0-D3(BJ) against ωB97M-V": {"on_each_member's_sign": {"agree": 3, "disagree": 0}, "on_each_pair's_order": {"agree": 3, "disagree": 0}, "mean_difference": 0.04, "mean_absolute_difference_as_percent_of_the_mean_size": 1.0, "mean_absolute_difference_in_changes_between_members_as_percent_of_their_mean_size": 14.7}, "r²SCAN-D4 against ωB97M-V": {"on_each_member's_sign": {"agree": 3, "disagree": 0}, "on_each_pair's_order": {"agree": 3, "disagree": 0}, "mean_difference": 0.393, "mean_absolute_difference_as_percent_of_the_mean_size": 7.0, "mean_absolute_difference_in_changes_between_members_as_percent_of_their_mean_size": 27.9}, "B2GP-PLYP-D3(BJ) against ωB97M-V": {"on_each_member's_sign": {"agree": 3, "disagree": 0}, "on_each_pair's_order": {"agree": 3, "disagree": 0}, "mean_difference": 0.21, "mean_absolute_difference_as_percent_of_the_mean_size": 3.7, "mean_absolute_difference_in_changes_between_members_as_percent_of_their_mean_size": 14.7}, "CCSD(T) against ωB97M-V": {"on_each_member's_sign": {"agree": 3, "disagree": 0}, "on_each_pair's_order": {"agree": 3, "disagree": 0}, "mean_difference": 0.17, "mean_absolute_difference_as_percent_of_the_mean_size": 3.0, "mean_absolute_difference_in_changes_between_members_as_percent_of_their_mean_size": 35.3}}}]}